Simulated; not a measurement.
{"series": "recombinative desorption, as the face changes (reaction: Br* + H* → HBr(g); crystal: Ge; cover of the other sites: H; site's atoms: Ge and Sn)", "what_changes": "the face", "about": "These values are gathered from the members' own records, and the series may have further members that aren't given here. A pair of members is compared in the methods that have both. The methods disagree on it if two put it in opposite orders, each by more than any stated margin, and it's otherwise too close to tell if one is within that margin. Signs are counted likewise. A percentage is null where the mean size is within the margin. Agreement between methods doesn't show that they're right.", "quantities": [{"quantity": "the largest rise on the whole way from the reactants to the products, any desorption included, in eV", "methods_and_checks": [{"for": ["(001)-2×1, at the two atoms of one dimer (Ge–Br and Sn–H)", "(110), at two bonded surface atoms (Ge–Br and Sn–H)"], "about": "Plane-wave PAW DFT on slabs in the DFT code, with no zero-point terms. A learned potential proposed the structures, r²SCAN+rVV10 converged them, and any other method is a single point on those. This sort of step missed our check against measurements. Against 6 measured barriers to the desorption of H₂ from Si, Ge and diamond, and of HCl and HBr from Ge, with zero-point terms added and the lowest of our mechanisms for each, r²SCAN+rVV10 was off by 0.33 eV on average (15% of their mean size), and too high in 4. On the same structures the error was 0.34 eV (15%) in HSE06-D3(BJ), 0.43 eV (19%) in rev-vdW-DF2, 0.49 eV (21%) in RPBE. Of 8 differences over 0.3 eV between those cases, r²SCAN+rVV10 had the right sign in 8, and was off by 0.63 eV (39%) on average. Most of the references rest on desorption peaks with an assumed prefactor, and are uncertain by about 15%. The largest misses, on diamond, are each for one mechanism. RPBE has no dispersion term, so can put a state that dispersion binds, as it does a large adsorbed molecule, far too high. The methods' agreement is therefore also counted without it. A value “on a cluster” is a hybrid's on the slab, corrected to the named method on a cluster that is cut from it, and so isn't independent of that hybrid's."}, {"for": ["(111), at two neighbouring top atoms (Ge–Br and Sn–H)"], "about": "Plane-wave PAW DFT on slabs in the DFT code, with no zero-point terms. A learned potential proposed the structures, r²SCAN+rVV10 converged them, and any other method is a single point on those. This sort of step missed our check against measurements. Against 6 measured barriers to the desorption of H₂ from Si, Ge and diamond, and of HCl and HBr from Ge, with zero-point terms added and the lowest of our mechanisms for each, r²SCAN+rVV10 was off by 0.33 eV on average (15% of their mean size), and too high in 4. On the same structures the error was 0.34 eV (15%) in HSE06-D3(BJ), 0.43 eV (19%) in rev-vdW-DF2, 0.49 eV (21%) in RPBE. Of 8 differences over 0.3 eV between those cases, r²SCAN+rVV10 had the right sign in 8, and was off by 0.63 eV (39%) on average. Most of the references rest on desorption peaks with an assumed prefactor, and are uncertain by about 15%. The largest misses, on diamond, are each for one mechanism. RPBE has no dispersion term, so can put a state that dispersion binds, as it does a large adsorbed molecule, far too high. The methods' agreement is therefore also counted without it."}], "members": [{"member": "(001)-2×1, at the two atoms of one dimer (Ge–Br and Sn–H)", "note": "No saddle was found.", "r²SCAN+rVV10": 1.92, "HSE06-D3(BJ)": 1.94, "rev-vdW-DF2": 1.52, "RPBE": 1.2, "ωB97M-V on a cluster": 2.01}, {"member": "(110), at two bonded surface atoms (Ge–Br and Sn–H)", "r²SCAN+rVV10": 1.84, "CCSD(T) on a cluster": 1.91, "HSE06-D3(BJ)": 1.91, "rev-vdW-DF2": 1.41, "RPBE": 1.41, "ωB97M-V on a cluster": 2.01}, {"member": "(111), at two neighbouring top atoms (Ge–Br and Sn–H)", "note": "No saddle was found.", "r²SCAN+rVV10": 2.16, "HSE06-D3(BJ)": 2.25, "rev-vdW-DF2": 1.71, "RPBE": 1.36}], "agreement": {"margin": 0.03, "all methods but RPBE and ωB97M-V on a cluster and CCSD(T) on a cluster": {"on_each_member's_sign": {"agree": 3, "disagree": 0}, "on_each_pair's_order": {"agree": 2, "disagree": 0, "too_close_to_tell": 1}}, "all methods": {"on_each_member's_sign": {"agree": 3, "disagree": 0}, "on_each_pair's_order": {"agree": 1, "disagree": 2}}, "HSE06-D3(BJ) against r²SCAN+rVV10": {"on_each_member's_sign": {"agree": 3, "disagree": 0}, "on_each_pair's_order": {"agree": 2, "disagree": 0, "too_close_to_tell": 1}, "mean_difference": 0.06, "mean_absolute_difference_as_percent_of_the_mean_size": 3.0, "mean_absolute_difference_in_changes_between_members_as_percent_of_their_mean_size": 21.9}, "rev-vdW-DF2 against r²SCAN+rVV10": {"on_each_member's_sign": {"agree": 3, "disagree": 0}, "on_each_pair's_order": {"agree": 3, "disagree": 0}, "mean_difference": -0.427, "mean_absolute_difference_as_percent_of_the_mean_size": 21.6, "mean_absolute_difference_in_changes_between_members_as_percent_of_their_mean_size": 15.6}, "RPBE against r²SCAN+rVV10": {"on_each_member's_sign": {"agree": 3, "disagree": 0}, "on_each_pair's_order": {"agree": 1, "disagree": 2}, "mean_difference": -0.65, "mean_absolute_difference_as_percent_of_the_mean_size": 32.9, "mean_absolute_difference_in_changes_between_members_as_percent_of_their_mean_size": 115.6}, "ωB97M-V on a cluster against r²SCAN+rVV10": {"on_each_member's_sign": {"agree": 2, "disagree": 0}, "on_each_pair's_order": {"agree": 0, "disagree": 0, "too_close_to_tell": 1}, "mean_difference": 0.13, "mean_absolute_difference_as_percent_of_the_mean_size": 6.9, "mean_absolute_difference_in_changes_between_members_as_percent_of_their_mean_size": 100.0}}}, {"quantity": "the reaction energy, in eV", "methods_and_checks": [{"for": ["(001)-2×1, at the two atoms of one dimer (Ge–Br and Sn–H)", "(110), at two bonded surface atoms (Ge–Br and Sn–H)"], "about": "Plane-wave PAW DFT on slabs in the DFT code, with no zero-point terms. A learned potential proposed the structures, r²SCAN+rVV10 converged them, and any other method is a single point on those. This sort of step missed our check against measurements. Against 6 measured barriers to the desorption of H₂ from Si, Ge and diamond, and of HCl and HBr from Ge, with zero-point terms added and the lowest of our mechanisms for each, r²SCAN+rVV10 was off by 0.33 eV on average (15% of their mean size), and too high in 4. On the same structures the error was 0.34 eV (15%) in HSE06-D3(BJ), 0.43 eV (19%) in rev-vdW-DF2, 0.49 eV (21%) in RPBE. Of 8 differences over 0.3 eV between those cases, r²SCAN+rVV10 had the right sign in 8, and was off by 0.63 eV (39%) on average. Most of the references rest on desorption peaks with an assumed prefactor, and are uncertain by about 15%. The largest misses, on diamond, are each for one mechanism. RPBE has no dispersion term, so can put a state that dispersion binds, as it does a large adsorbed molecule, far too high. The methods' agreement is therefore also counted without it. A value “on a cluster” is a hybrid's on the slab, corrected to the named method on a cluster that is cut from it, and so isn't independent of that hybrid's."}, {"for": ["(111), at two neighbouring top atoms (Ge–Br and Sn–H)"], "about": "Plane-wave PAW DFT on slabs in the DFT code, with no zero-point terms. A learned potential proposed the structures, r²SCAN+rVV10 converged them, and any other method is a single point on those. This sort of step missed our check against measurements. Against 6 measured barriers to the desorption of H₂ from Si, Ge and diamond, and of HCl and HBr from Ge, with zero-point terms added and the lowest of our mechanisms for each, r²SCAN+rVV10 was off by 0.33 eV on average (15% of their mean size), and too high in 4. On the same structures the error was 0.34 eV (15%) in HSE06-D3(BJ), 0.43 eV (19%) in rev-vdW-DF2, 0.49 eV (21%) in RPBE. Of 8 differences over 0.3 eV between those cases, r²SCAN+rVV10 had the right sign in 8, and was off by 0.63 eV (39%) on average. Most of the references rest on desorption peaks with an assumed prefactor, and are uncertain by about 15%. The largest misses, on diamond, are each for one mechanism. RPBE has no dispersion term, so can put a state that dispersion binds, as it does a large adsorbed molecule, far too high. The methods' agreement is therefore also counted without it."}], "members": [{"member": "(001)-2×1, at the two atoms of one dimer (Ge–Br and Sn–H)", "r²SCAN+rVV10": 1.92, "HSE06-D3(BJ)": 1.94, "rev-vdW-DF2": 1.52, "RPBE": 1.2, "ωB97M-V on a cluster": 2.01}, {"member": "(110), at two bonded surface atoms (Ge–Br and Sn–H)", "r²SCAN+rVV10": 1.84, "CCSD(T) on a cluster": 1.86, "HSE06-D3(BJ)": 1.91, "rev-vdW-DF2": 1.41, "RPBE": 0.98, "ωB97M-V on a cluster": 1.99}, {"member": "(111), at two neighbouring top atoms (Ge–Br and Sn–H)", "r²SCAN+rVV10": 2.16, "HSE06-D3(BJ)": 2.25, "rev-vdW-DF2": 1.71, "RPBE": 1.36}], "agreement": {"margin": 0.03, "all methods but RPBE and ωB97M-V on a cluster and CCSD(T) on a cluster": {"on_each_member's_sign": {"agree": 3, "disagree": 0}, "on_each_pair's_order": {"agree": 2, "disagree": 0, "too_close_to_tell": 1}}, "all methods": {"on_each_member's_sign": {"agree": 3, "disagree": 0}, "on_each_pair's_order": {"agree": 2, "disagree": 0, "too_close_to_tell": 1}}, "HSE06-D3(BJ) against r²SCAN+rVV10": {"on_each_member's_sign": {"agree": 3, "disagree": 0}, "on_each_pair's_order": {"agree": 2, "disagree": 0, "too_close_to_tell": 1}, "mean_difference": 0.06, "mean_absolute_difference_as_percent_of_the_mean_size": 3.0, "mean_absolute_difference_in_changes_between_members_as_percent_of_their_mean_size": 21.9}, "rev-vdW-DF2 against r²SCAN+rVV10": {"on_each_member's_sign": {"agree": 3, "disagree": 0}, "on_each_pair's_order": {"agree": 3, "disagree": 0}, "mean_difference": -0.427, "mean_absolute_difference_as_percent_of_the_mean_size": 21.6, "mean_absolute_difference_in_changes_between_members_as_percent_of_their_mean_size": 15.6}, "RPBE against r²SCAN+rVV10": {"on_each_member's_sign": {"agree": 3, "disagree": 0}, "on_each_pair's_order": {"agree": 3, "disagree": 0}, "mean_difference": -0.793, "mean_absolute_difference_as_percent_of_the_mean_size": 40.2, "mean_absolute_difference_in_changes_between_members_as_percent_of_their_mean_size": 43.8}, "ωB97M-V on a cluster against r²SCAN+rVV10": {"on_each_member's_sign": {"agree": 2, "disagree": 0}, "on_each_pair's_order": {"agree": 0, "disagree": 0, "too_close_to_tell": 1}, "mean_difference": 0.12, "mean_absolute_difference_as_percent_of_the_mean_size": 6.4, "mean_absolute_difference_in_changes_between_members_as_percent_of_their_mean_size": 75.0}}}]}